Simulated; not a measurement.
{"formula": "Mg3Au4Al2", "space_group": "C2/m", "property": "relaxed structure and formation energy", "method": {"name": "r²SCAN", "program": "our DFT code", "known_error": "On alloys and other crystals with few anions or none in our tests, it missed measured formation enthalpies by 0.05 eV per atom and volumes by 1.5% on average. Its competing phases and elements may have used any of our builds. Put on one zero, their energies agreed within 0.13 meV per atom in nine of ten, but about one magnetic run in fifty ended in another state."}, "notes": ["The values with spin–orbit coupling rest on a further run, with no atom moved. All the others leave it out. In our tests on six compounds, our DFT code and VASP differed by 0.01 eV per atom on average in the coupling's effect on the formation energy.", "The hull is built from a list of measured and predicted phases of these elements, in the same method. Most of those were relaxed by a learned potential and then loosely by DFT, which in a few left the potential's cell as it was.", "In our tests the cohesive energies of 22 transition metals missed by 0.4 eV per atom on average, and a compound carries its elements' errors in proportion.", "The states at the Fermi level are averaged over about 0.1 eV.", "A label such as Mg1 counts that element's sites, in the structure's order.", "The formation energy is relative to hcp Mg, fcc Au and fcc Al.", "Our list of phases has no other structure of this formula, so none was compared."], "structure": {"cell": {"a": 7.849, "b": 4.549, "c": 9.46, "beta": 106.64}, "sites": [["Mg", "2a", 0, 0, 0], ["Mg", "4i", 0.4045, 0, 0.2125], ["Au", "4i", 0.1093, 0, 0.3248], ["Au", "4i", 0.2986, 0, 0.8952], ["Al", "4i", 0.199, 0, 0.6012]], "relaxed_in": "r²SCAN", "before_relaxation": {"source": "a calculated one from the Alexandria database", "space_group": "C2/m", "cell": {"a": 7.95, "b": 4.603, "c": 9.375, "beta": 104.04}, "sites": [["Mg", "2a", 0, 0, 0], ["Mg", "4i", 0.3929, 0, 0.2161], ["Au", "4i", 0.0884, 0, 0.3301], ["Au", "4i", 0.3039, 0, 0.9001], ["Al", "4i", 0.2273, 0, 0.6052]]}}, "values": {"formation_energy_eV_per_atom": -0.521, "energy_above_hull_meV_per_atom": 47, "cohesive_energy_eV_per_atom": 3.41, "band_gap_eV": 0.0, "states_at_fermi_level_per_eV_per_atom": 0.27, "unenhanced_sommerfeld_coefficient_mJ_per_K2_per_mol_of_atoms": 0.64, "density_g_per_cm3": 9.39, "volume_Å3_per_atom": 17.98, "magnetic_order": "none", "formation_energy_with_spin_orbit_eV_per_atom": -0.541, "band_gap_with_spin_orbit_eV": 0.0, "states_at_fermi_level_with_spin_orbit_per_eV_per_atom": 0.28, "dimensions_of_bonding": 3, "is_polar": false, "nearest_neighbours_Å": {"Au–Al": 2.51, "Mg–Au": 2.79}, "neighbours": {"Mg1": "8 Au (6 at 2.79 and 2 at 2.94 Å) and 6 Mg (2 at 3.24 and 4 at 3.26 Å)", "Mg2": "7 Au (3 at 2.80, 3 at 2.81 and 1 at 2.88 Å), 3 Al (1 at 3.11 and 2 at 3.12 Å) and 3 Mg (1 at 3.24 and 2 at 3.26 Å)", "Au1": "4 Al (1 at 2.51 and 3 at 2.71 Å) and 4 Mg (3 at 2.81 and 1 at 2.94 Å)", "Au2": "1 Al at 2.67 Å, 7 Mg (3 at 2.79, 3 at 2.80 and 1 at 2.88 Å) and 6 Au at 3.21 to 3.30 Å", "Al": "5 Au (1 at 2.51, 1 at 2.67 and 3 at 2.71 Å), 3 Mg (1 at 3.11 and 2 at 3.12 Å) and 3 Al (1 at 3.16 and 2 at 3.22 Å)"}, "lowest_mixture_of_other_formulas": [{"formula": "MgAu", "space_group": "Pm-3m", "share_of_atoms": 0.667, "formation_energy_eV_per_atom": -0.61, "structure_is_from": "the Materials Project"}, {"formula": "AuAl2", "space_group": "Fm-3m", "share_of_atoms": 0.333, "formation_energy_eV_per_atom": -0.483, "structure_is_from": "the Materials Project"}], "energy_above_that_mixture_meV_per_atom": 47}, "notes_on_the_results": {"notes": ["DFT reaches this structure both by itself and after a learned potential has taken the relaxation's first steps. No distortion of lower symmetry was looked for, except any that an order of spins or orbitals brings, so the crystal may be unstable against one.", "No lower state came from starting with parallel spins."]}, "run_times": {"relaxation_and_ground_state": ["The learned potential PET-MAD, first guess at the structure, which DFT may not use (9 atoms): 13 s on 4 vCPUs (AMD EPYC).", "Our DFT code, r²SCAN single point, 5 runs (9 atoms): from 9 s (200 k-points, light settings) to 18 s (200 k-points, spin-polarised, light settings) on 4 vCPUs (AMD EPYC), summing to 71 s.", "Our DFT code, r²SCAN relaxation, 4 runs (9 atoms): from 8 s (100 k-points, 5 steps) to 17 s (256 k-points, 7 steps) on 16 vCPUs (AMD EPYC), summing to 54 s.", "Our DFT code, r²SCAN single point with band energies (9 atoms, 288 k-points, bands at 396 k-points): 18 s on 16 vCPUs (AMD EPYC).", "Our DFT code, r²SCAN single point with density of states (9 atoms, 144 k-points, 1,152-point k-mesh for the density of states): 10 s on 16 vCPUs (AMD EPYC).", "Our DFT code, r²SCAN+SOC single point with density of states (9 atoms, 144 k-points, 1,152-point k-mesh for the density of states): 35 s on 16 vCPUs (AMD EPYC).", "Together these used 37 vCPU-minutes."]}}